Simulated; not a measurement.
{"formula": "BaZnSn2F8", "space_group": "P-1", "property": "lattice thermal conductivity", "of": {"temperature_K": 300}, "method": {"name": "harmonic phonons by finite displacements in r²SCAN+rVV10", "program": "Our DFT code for the forces and phonopy 4.13 for the interpolation, with our own scripts for the force constants and sums", "known_error": "In our tests of r²SCAN, 11 of 136 crystals with a measured structure had an imaginary mode, and in 7 crystals whose lowest mode was at 20i to 73i cm⁻¹, VASP's lay within 9 cm⁻¹ of it."}, "notes": ["Wavevectors q are in the reciprocal axes of the conventional cell.", "The values leave out spin–orbit coupling.", "The remaining notes are on the crystal's structure and ground state.", "The gap of a halide in r²SCAN+rVV10 is typically 25 to 35% too narrow, by our tests."], "caution": "Some of these results are doubtful; see the notes after them.", "structure": {"cell": {"a": 4.446, "b": 6.038, "c": 7.099, "alpha": 93.69, "beta": 75.26, "gamma": 91.35}, "sites": [["Ba", "1a", 0, 0, 0], ["Zn", "1b", 0, 0, 0.5], ["Sn", "2i", 0.3939, 0.5768, 0.2871], ["F", "2i", 0.0586, 0.766, 0.6608], ["F", "2i", 0.0573, 0.2865, 0.7211], ["F", "2i", 0.4212, 0.9409, 0.3227], ["F", "2i", 0.4898, 0.2873, 1.0001]], "relaxed_in": "r²SCAN+rVV10", "starting_structure": "a calculated one from the Alexandria database"}, "values": {"conductivity_W_per_m_K": null}, "ground_state": {"method": "r²SCAN+rVV10", "program": "our DFT code", "energy_above_hull_meV_per_atom": 74, "magnetic_order": "none"}, "notes_on_the_results": {"notes": ["No conductivity was calculated, since the Boltzmann equation needs every phonon to be real.", "There are imaginary modes at 5 of the 8 wavevectors that were calculated. The lowest calculated mode is 37i cm⁻¹ at q = (1/2, 1/2, 1/2). It has 64% of its kinetic energy on F, 26% on Zn and 10% on Sn. F moves furthest. So the crystal would distort at 0 K, unless zero-point motion prevents it. Heat can make such a structure stable, which harmonic phonons can't show.", "The remaining notes are on the crystal's structure and ground state.", "The crystal's relaxation moved far from the starting structure."]}, "run_times": {"this_property": ["Our DFT code, r²SCAN+rVV10 single point, 43 runs (12 atoms, 64 k-points): 16 to 18 s each on 4 vCPUs (AMD EPYC), summing to 12 min.", "Our DFT code, r²SCAN+rVV10 single point, 135 runs (24 atoms, 32 k-points): 7 to 15 s each on 16 vCPUs, summing to 23 min.", "Our DFT code, r²SCAN DFPT permittivity and Born charges with their ground state (12 atoms, 54 k-points, further k-points of its own for the field's response): 20 s on 16 vCPUs (AMD EPYC).", "phonopy, phonon spectrum and thermal properties from given force constants (12 atoms): 6 s on 4 vCPUs (AMD EPYC).", "phonopy, phonon density of states from given force constants (12 atoms): 3 s on 4 vCPUs (AMD EPYC).", "Together these used 7.1 vCPU-hours."]}}